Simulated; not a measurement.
{"formula": "BaLaAgS3", "space_group": "C2/m", "property": "effective masses", "method": {"name": "r²SCAN+rVV10 without spin–orbit coupling or phonons, as the bare bands' conductivity masses, averaged over each edge's carriers at 300 K", "program": "The DFT code and BoltzTraP2 26.3.1", "known_error": "In our tests against HSE06 with spin–orbit coupling, r²SCAN's mean masses were 8% off for the electrons of 12 semiconductors and 13% off for the holes of nine, which were mostly too light."}, "notes": ["A carrier's mass is the harmonic mean over directions.", "The distance to the next band is the least at one k-point, among the states within 0.1 eV of the edge.", "Coordinates of k are in the reciprocal axes of the conventional cell.", "The remaining notes are on the crystal's structure and ground state.", "r²SCAN+rVV10 puts Cu's and Ag's filled d levels too high, so such a compound's gap is typically 0.6 to 1.1 eV too narrow, and can close."], "caution": "The crystal's structure or ground state is in some doubt; see the notes after the results.", "structure": {"cell": {"a": 18.021, "b": 4.197, "c": 8.59, "beta": 103.97}, "sites": [["Ag", "4i", 0.0199, 0, 0.7086], ["Ba", "4i", 0.3678, 0, 0.9305], ["La", "4i", 0.3367, 0, 0.4135], ["S", "2a", 0, 0, 0], ["S", "2d", 0, 0.5, 0.5], ["S", "4i", 0.1717, 0, 0.3603], ["S", "4i", 0.1756, 0, 0.8189]], "relaxed_in": "r²SCAN+rVV10", "starting_structure": "a calculated one from the Open Quantum Materials Database"}, "values": {"electron_mass_mₑ": 0.5, "electron_masses_by_direction_mₑ": {"along c": 0.39, "along b": 0.4, "normal to the bc plane": 1.1}, "electron_density_of_states_mass_mₑ": 0.54, "effective_density_of_conduction_states_at_300_K_per_cm3": 9.9e+18, "conduction_bottom_at": "zone-boundary point k = (1, 0, 0)", "distance_to_the_next_conduction_band_eV": 0.47, "hole_mass_mₑ": 0.86, "hole_masses_by_direction_mₑ": {"along b": 0.47, "along c": 0.76, "normal to the bc plane": 45}, "hole_density_of_states_mass_mₑ": 1.7, "effective_density_of_valence_states_at_300_K_per_cm3": 5.6e+19, "valence_top_at": "Γ", "distance_to_the_next_valence_band_eV": 0.28}, "ground_state": {"method": "r²SCAN+rVV10", "program": "dft", "energy_above_hull_meV_per_atom": 37, "magnetic_order": "none"}, "notes_on_the_results": {"notes": ["The remaining notes are on the crystal's structure and ground state.", "The crystal lies 37 meV per atom above another structure of this formula, one from OQMD in space group Pnma."]}, "run_times": {"this_property": ["r²SCAN+rVV10 single point with band energies, 6 runs (12 atoms, 36 k-points): from 8 s (bands at 144 k-points) to 18 s (bands at 320 k-points) on 16 vCPUs (AMD EPYC), summing to 84 s.", "BoltzTraP2, band interpolation and Boltzmann transport (12 atoms, 5 bands, 631 irreducible k-points): 30 s on 4 vCPUs (AMD EPYC).", "Together these used 24 vCPU-minutes."]}}